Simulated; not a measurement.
{"material": "amorphous Al₀.₈Ga₀.₂O₁.₅ on monolayer MoSe₂", "family": "amorphous insulators on monolayer channels", "design": {"channel": "MoSe2", "host": "Al", "guest": "Ga", "share": 0.2, "nitrogen": 0}, "what": "one periodic stack of amorphous Al₀.₈Ga₀.₂O₁.₅ and monolayer MoSe₂, with two interfaces", "formula": "Al48Ga12Mo12H8O94Se24", "method": "A stack is periodic, with one perfect trigonal prismatic sheet of 12 formula units between the two faces of a film of the insulator. The film was melted and quenched alone by the learned potential PET-MAD, with every mass set to 25 u, and four hydrogens on each face, which extra anions balance (two H₂O in an oxide). Restraints kept it within 21 Å, the anions apart, and each hydrogen on an anion near its face. That potential, with D3's dispersion, laid the sheet on the film and set the stack's height. Then r²SCAN+rVV10 relaxed its atoms for up to about eight steps at Γ, and r²SCAN at one other k-point lined up the sheet and the film's middle by the potentials at their atoms. The insulator's edges are medians over 6 cells of the glass alone, which PET-MAD quenched and r²SCAN relaxed. They are from PBE0 with 1/ε∞ of exact exchange, in one snapshot of PET-MAD's zero-point and 300 K vibrations. The sheet is cut from the 2H crystal, as r²SCAN+rVV10 relaxes that. Its edges are the free sheet's in HSE06, each moved as spin–orbit coupling moves r²SCAN's. The code is our DFT code, but for the crystal, the spin–orbit shifts and the glass's ε∞, which are VASP's.", "check_against_measurements": {"summary": "This method failed its check, against 20 barriers for holes by photoemission on MoS₂ and WS₂ of one or more layers. A change of insulator was 1.31 eV off (root mean square), where 0.5 was allowed and predicting no change gives 1.28. The values were 1.0 eV off, and the worst, one each of TiO₂ and ZnO, 2.5 eV. Three changes of channel on silica were 0.95 eV off, against 0.57. Six conduction edges by internal photoemission were from 0.4 eV too low to 1.4 eV too high. These figures are from before hydrogen was tethered to the anions in the melt. The channel's gap, which the barrier for electrons subtracts, is unchecked, as are the density, the permittivity and the bonds.", "properties": {}}, "caveats": ["The barriers rest on the dipoles of the film's faces, which the potential and the assumed amount of hydrogen set, and the standard errors leave that out. The potential feels no long-range field, and nothing keeps a film unpolarised. So a stack's barriers are for the film's middle, between faces whose own can differ by 2 eV. An insulator that is grown on a sheet may meet it quite differently, and its screening of the sheet's gap isn't included.", "A stack has a gap if r²SCAN gives it over 0.3 eV at its one k-point. The others are averaged in, and the mean is unsound if they are the majority.", "By our own rule, a cell is partly crystallised if its cations' strongest Bragg peak is over half a perfect crystal's. Glassy ones have 0.15 to 0.4 of it, and some lie between.", "The hybrid's gaps of these glasses can miss those of real films by about 2 eV either way. Silica's is 9.9 eV against a measured 8.9 (Afanas'ev and Stesmans, 2000).", "The quick quench leaves defects in some films, such as molecules of water, or silicon with under four anions."], "this_stack": {"electron_barrier_ev": 1.253, "hole_barrier_ev": 3.548, "r2scan_gap_at_one_k_point_ev": 2.0}, "mean_of_all_stacks": {"electron_barrier_ev": 1.09, "hole_barrier_ev": 3.712, "percent_with_a_gap": 100.0}, "partly_crystallised": false, "strongest_bragg_peak_of_the_cations": 0.167, "closest_pair_across_without_hydrogen": {"atoms": "Se–O", "angstrom": 2.95}, "hydrogens_on_no_anion": 0, "oxygens_with_two_or_more_hydrogens": 0, "quench_ps": 14.1, "structure_from_learned_potential": {"lattice_angstrom": [[11.46, 0.0, 0.0], [-5.73, 9.924, 0.0], [0.0, 0.0, 26.729]], "sites_fractional": [["Mo", 0.1764, 0.6718, 0.0543], ["Se", 0.8424, 0.3375, 0.9918], ["Se", 0.8435, 0.3377, 0.1159], ["Mo", 0.3428, 0.0044, 0.0552], ["Se", 0.0103, 0.6716, 0.9923], ["Se", 0.0093, 0.6708, 0.1165], ["Mo", 0.1767, 0.1715, 0.0542], ["Se", 0.8449, 0.8381, 0.9919], ["Se", 0.8428, 0.8378, 0.1157], ["Mo", 0.343, 0.5047, 0.0538], ["Se", 0.0101, 0.1709, 0.9919], ["Se", 0.0093, 0.1714, 0.1158], ["Mo", 0.5092, 0.838, 0.0542], ["Se", 0.1753, 0.505, 0.9925], ["Se", 0.176, 0.504, 0.1156], ["Mo", 0.5092, 0.3376, 0.0538], ["Se", 0.1777, 0.005, 0.993], ["Se", 0.1756, 0.005, 0.1166], ["Mo", 0.6761, 0.6721, 0.0533], ["Se", 0.3428, 0.3373, 0.9919], ["Se", 0.3432, 0.3389, 0.1159], ["Mo", 0.8433, 0.0046, 0.0538], ["Se", 0.5093, 0.6723, 0.992], ["Se", 0.5096, 0.6711, 0.1158], ["Mo", 0.6763, 0.1711, 0.0541], ["Se", 0.3428, 0.8391, 0.9924], ["Se", 0.343, 0.8373, 0.1165], ["Mo", 0.8441, 0.5046, 0.0542], ["Se", 0.5077, 0.1689, 0.993], ["Se", 0.5109, 0.1728, 0.1164], ["Mo", 0.0108, 0.8378, 0.0542], ["Se", 0.6779, 0.5041, 0.9923], ["Se", 0.676, 0.5065, 0.1144], ["Mo", 0.0093, 0.3373, 0.0538], ["Se", 0.6762, 0.0041, 0.9921], ["Se", 0.6767, 0.0047, 0.116], ["O", 0.6096, 0.013, 0.8638], ["O", 0.5324, 0.2258, 0.6951], ["O", 0.9764, 0.6132, 0.6341], ["Ga", 0.5723, 0.2986, 0.47], ["O", 0.9286, 0.094, 0.4598], ["Al", 0.9773, 0.9606, 0.6679], ["O", 0.065, 0.6336, 0.3703], ["Ga", 0.597, 0.2879, 0.3528], ["Al", 0.9395, 0.5414, 0.5282], ["O", 0.6221, 0.1484, 0.6139], ["Al", 0.3924, 0.3901, 0.7696], ["O", 0.0889, 0.1009, 0.6296], ["O", 0.9696, 0.2785, 0.7356], ["Al", 0.6667, 0.1907, 0.8474], ["O", 0.9478, 0.5418, 0.4601], ["O", 0.671, 0.4967, 0.8126], ["Al", 0.1881, 0.0522, 0.5933], ["O", 0.5158, 0.7227, 0.3982], ["Al", 0.7373, 0.6384, 0.5188], ["Al", 0.9279, 0.5237, 0.6898], ["Al", 0.6081, 0.7617, 0.3418], ["O", 0.1996, 0.0885, 0.5283], ["Al", 0.8542, 0.7156, 0.3437], ["Al", 0.0982, 0.1491, 0.4924], ["Al", 0.0697, 0.5361, 0.4198], ["Al", 0.5262, 0.9848, 0.4894], ["O", 0.3106, 0.7228, 0.8348], ["O", 0.4445, 0.0874, 0.4624], ["O", 0.6479, 0.7698, 0.7284], ["Al", 0.1156, 0.5491, 0.617], ["O", 0.2614, 0.3863, 0.736], ["O", 0.2882, 0.7017, 0.6164], ["Al", 0.5088, 0.6129, 0.7202], ["O", 0.9816, 0.0736, 0.3581], ["Ga", 0.2429, 0.8002, 0.5683], ["O", 0.6456, 0.6397, 0.5736], ["O", 0.0457, 0.8492, 0.8957], ["Al", 0.7256, 0.9397, 0.7322], ["O", 0.7977, 0.354, 0.6889], ["O", 0.331, 0.992, 0.8542], ["O", 0.5303, 0.4588, 0.7261], ["Ga", 0.3966, 0.7787, 0.4232], ["O", 0.3911, 0.3849, 0.5817], ["Al", 0.1446, 0.6513, 0.8014], ["O", 0.3053, 0.392, 0.3929], ["O", 0.1315, 0.8726, 0.5929], ["O", 0.0528, 0.9636, 0.7991], ["O", 0.9024, 0.007, 0.7148], ["Al", 0.2509, 0.4578, 0.4393], ["Al", 0.9738, 0.3192, 0.801], ["O", 0.3339, 0.5166, 0.8858], ["O", 0.4121, 0.5459, 0.4799], ["O", 0.5186, 0.6285, 0.3011], ["O", 0.7863, 0.8177, 0.3234], ["Al", 0.4071, 0.6419, 0.841], ["Ga", 0.5632, 0.3774, 0.8605], ["O", 0.5849, 0.7612, 0.8511], ["O", 0.236, 0.005, 0.3574], ["O", 0.892, 0.6671, 0.5461], ["O", 0.1633, 0.1182, 0.4315], ["O", 0.2018, 0.7747, 0.7516], ["Al", 0.7129, 0.9363, 0.8525], ["Ga", 0.9606, 0.1967, 0.403], ["O", 0.1601, 0.7603, 0.2954], ["Al", 0.6356, 0.636, 0.8312], ["O", 0.4902, 0.5919, 0.6523], ["O", 0.9959, 0.1538, 0.5456], ["O", 0.3789, 0.9481, 0.5379], ["O", 0.3971, 0.2881, 0.8197], ["Al", 0.7143, 0.811, 0.5962], ["Al", 0.7395, 0.4577, 0.2752], ["O", 0.4776, 0.9202, 0.7698], ["O", 0.5613, 0.2366, 0.5368], ["O", 0.9971, 0.4336, 0.2939], ["O", 0.408, 0.2912, 0.4794], ["O", 0.7206, 0.7332, 0.4734], ["Al", 0.7071, 0.2295, 0.5563], ["Al", 0.3845, 0.1277, 0.8136], ["Al", 0.377, 0.1098, 0.526], ["O", 0.8796, 0.6137, 0.2956], ["O", 0.8665, 0.9604, 0.8751], ["O", 0.8139, 0.5565, 0.7263], ["O", 0.6616, 0.9357, 0.3339], ["O", 0.0087, 0.8343, 0.3705], ["O", 0.0587, 0.8831, 0.6938], ["O", 0.6977, 0.4859, 0.4887], ["Al", 0.3904, 0.0529, 0.393], ["O", 0.8134, 0.7376, 0.8195], ["O", 0.1156, 0.4857, 0.7893], ["O", 0.0861, 0.5248, 0.6892], ["O", 0.8182, 0.1901, 0.3679], ["Al", 0.0321, 0.2251, 0.6054], ["O", 0.9903, 0.6354, 0.8115], ["Al", 0.8401, 0.2252, 0.6879], ["Ga", 0.9616, 0.0533, 0.7809], ["O", 0.4335, 0.2313, 0.3872], ["Al", 0.9618, 0.7438, 0.6054], ["O", 0.7601, 0.9102, 0.5461], ["Al", 0.5194, 0.2257, 0.6275], ["O", 0.7634, 0.595, 0.3865], ["O", 0.5823, 0.9794, 0.4278], ["O", 0.6902, 0.0618, 0.7031], ["Al", 0.021, 0.5882, 0.307], ["Ga", 0.1486, 0.9123, 0.7505], ["O", 0.531, 0.0996, 0.3516], ["Al", 0.3246, 0.2684, 0.4187], ["O", 0.3184, 0.0588, 0.7543], ["Al", 0.0914, 0.0133, 0.3785], ["O", 0.7338, 0.3167, 0.3043], ["O", 0.3816, 0.6773, 0.7093], ["O", 0.2408, 0.6103, 0.4355], ["O", 0.8648, 0.8253, 0.6269], ["Al", 0.8636, 0.2707, 0.3038], ["O", 0.8645, 0.133, 0.2765], ["O", 0.1951, 0.3279, 0.4887], ["Al", 0.9469, 0.8733, 0.854], ["O", 0.7787, 0.0019, 0.7925], ["O", 0.0439, 0.2132, 0.82], ["O", 0.8762, 0.1686, 0.6338], ["O", 0.6071, 0.2669, 0.8889], ["O", 0.1074, 0.621, 0.5534], ["Ga", 0.5585, 0.7127, 0.4671], ["O", 0.5625, 0.5277, 0.8877], ["Al", 0.5333, 0.4995, 0.6114], ["Al", 0.833, 0.0609, 0.5167], ["O", 0.4687, 0.8048, 0.4905], ["Al", 0.8363, 0.6046, 0.7912], ["O", 0.69, 0.3359, 0.4161], ["Al", 0.1382, 0.4294, 0.726], ["O", 0.0613, 0.3777, 0.4164], ["Ga", 0.3621, 0.3997, 0.5189], ["O", 0.4659, 0.5662, 0.794], ["O", 0.1222, 0.3998, 0.6138], ["Al", 0.1618, 0.8209, 0.3608], ["Al", 0.79, 0.51, 0.4322], ["Ga", 0.4302, 0.9162, 0.837], ["Al", 0.6473, 0.0537, 0.3716], ["O", 0.5563, 0.1735, 0.7963], ["Al", 0.6506, 0.4069, 0.7015], ["O", 0.5884, 0.8499, 0.6269], ["Al", 0.359, 0.8129, 0.725], ["Al", 0.5924, 0.0025, 0.6459], ["O", 0.4337, 0.9409, 0.6779], ["O", 0.5872, 0.4164, 0.3074], ["Ga", 0.4964, 0.08, 0.734], ["O", 0.6961, 0.0983, 0.5178], ["O", 0.6114, 0.4106, 0.6347], ["O", 0.3626, 0.1284, 0.5996], ["O", 0.3119, 0.8648, 0.3968], ["O", 0.7419, 0.4511, 0.2114], ["Al", 0.8365, 0.0019, 0.3161], ["O", 0.8515, 0.3813, 0.5528], ["Al", 0.4278, 0.7031, 0.6434], ["O", 0.8343, 0.2816, 0.8332], ["H", 0.5432, 0.469, 0.3145], ["H", 0.6861, 0.3638, 0.1969], ["H", 0.1809, 0.8154, 0.2661], ["H", 0.5461, 0.6428, 0.2667], ["H", 0.4734, 0.5142, 0.8985], ["H", 0.2784, 0.5193, 0.9125], ["H", 0.139, 0.8852, 0.8865], ["H", 0.0254, 0.1784, 0.854]]}, "structure_after_r2scan": {"lattice_angstrom": [[11.46, 0.0, 0.0], [-5.73, 9.924, 0.0], [0.0, 0.0, 26.729]], "sites_fractional": [["Mo", 0.1681, 0.6457, 0.0514], ["Se", 0.8343, 0.311, 0.9885], ["Se", 0.8346, 0.3114, 0.1133], ["Mo", 0.3353, 0.9782, 0.0522], ["Se", 0.0022, 0.6456, 0.9888], ["Se", 0.0011, 0.6445, 0.1136], ["Mo", 0.1688, 0.146, 0.0513], ["Se", 0.8364, 0.8115, 0.9885], ["Se", 0.8347, 0.8111, 0.1132], ["Mo", 0.3355, 0.4786, 0.0508], ["Se", 0.002, 0.1449, 0.9886], ["Se", 0.0014, 0.1446, 0.1134], ["Mo", 0.5016, 0.8121, 0.0514], ["Se", 0.1669, 0.4783, 0.9897], ["Se", 0.1681, 0.4777, 0.1131], ["Mo", 0.5012, 0.3107, 0.0502], ["Se", 0.1701, 0.9793, 0.99], ["Se", 0.1677, 0.9788, 0.1138], ["Mo", 0.6687, 0.6458, 0.0505], ["Se", 0.3349, 0.3115, 0.9882], ["Se", 0.3362, 0.3125, 0.113], ["Mo", 0.8359, 0.9779, 0.0508], ["Se", 0.5021, 0.6472, 0.9893], ["Se", 0.5021, 0.645, 0.1132], ["Mo", 0.6683, 0.1449, 0.051], ["Se", 0.335, 0.8127, 0.9891], ["Se", 0.3349, 0.811, 0.114], ["Mo", 0.8357, 0.4782, 0.051], ["Se", 0.4996, 0.1416, 0.9893], ["Se", 0.5029, 0.1465, 0.1136], ["Mo", 0.0019, 0.8114, 0.0512], ["Se", 0.67, 0.4783, 0.9888], ["Se", 0.6667, 0.4785, 0.1116], ["Mo", 0.0004, 0.3104, 0.0511], ["Se", 0.6689, 0.9779, 0.989], ["Se", 0.6694, 0.9786, 0.1132], ["O", 0.6051, 0.0162, 0.8638], ["O", 0.5306, 0.2303, 0.6952], ["O", 0.9778, 0.6192, 0.6354], ["Ga", 0.5765, 0.305, 0.4704], ["O", 0.9333, 0.1022, 0.4606], ["Al", 0.9785, 0.9674, 0.6685], ["O", 0.0724, 0.6425, 0.3716], ["Ga", 0.6039, 0.2961, 0.3527], ["Al", 0.9422, 0.5483, 0.5293], ["O", 0.6237, 0.1538, 0.6148], ["Al", 0.3886, 0.3927, 0.7697], ["O", 0.0921, 0.1075, 0.6304], ["O", 0.9651, 0.2792, 0.7378], ["Al", 0.6608, 0.1935, 0.8482], ["O", 0.952, 0.5497, 0.4613], ["O", 0.6672, 0.4994, 0.8127], ["Al", 0.1906, 0.0582, 0.5939], ["O", 0.5227, 0.7315, 0.3997], ["Al", 0.7396, 0.644, 0.52], ["Al", 0.9261, 0.5266, 0.6904], ["Al", 0.6166, 0.77, 0.3434], ["O", 0.2032, 0.0955, 0.529], ["Al", 0.8614, 0.7238, 0.3451], ["Al", 0.1024, 0.1567, 0.4933], ["Al", 0.0752, 0.5446, 0.4213], ["Al", 0.5313, 0.9929, 0.4902], ["O", 0.3068, 0.726, 0.8345], ["O", 0.4504, 0.0961, 0.4629], ["O", 0.6491, 0.7726, 0.7288], ["Al", 0.1165, 0.5547, 0.6176], ["O", 0.2561, 0.3866, 0.7365], ["O", 0.2882, 0.7087, 0.6179], ["Al", 0.508, 0.6171, 0.7208], ["O", 0.9883, 0.0814, 0.3592], ["Ga", 0.2452, 0.8072, 0.5691], ["O", 0.6464, 0.6459, 0.5744], ["O", 0.0419, 0.8453, 0.8935], ["Al", 0.7253, 0.9426, 0.7321], ["O", 0.7967, 0.3568, 0.6902], ["O", 0.3258, 0.9942, 0.8542], ["O", 0.527, 0.462, 0.7262], ["Ga", 0.4022, 0.7863, 0.4242], ["O", 0.3937, 0.3876, 0.5825], ["Al", 0.141, 0.6548, 0.8017], ["O", 0.3108, 0.4008, 0.3946], ["O", 0.1332, 0.8787, 0.5934], ["O", 0.0487, 0.9675, 0.7993], ["O", 0.9023, 0.0114, 0.7157], ["Al", 0.256, 0.4662, 0.4408], ["Al", 0.9694, 0.3231, 0.803], ["O", 0.3264, 0.5137, 0.8824], ["O", 0.4175, 0.5546, 0.4817], ["O", 0.5255, 0.6349, 0.3038], ["O", 0.7943, 0.8264, 0.3247], ["Al", 0.4028, 0.6447, 0.8403], ["Ga", 0.5594, 0.3819, 0.8613], ["O", 0.5804, 0.7642, 0.8506], ["O", 0.2428, 0.0144, 0.3587], ["O", 0.8935, 0.6725, 0.5476], ["O", 0.169, 0.1268, 0.4324], ["O", 0.1982, 0.778, 0.7519], ["Al", 0.7083, 0.9394, 0.8528], ["Ga", 0.9677, 0.2053, 0.4038], ["O", 0.1683, 0.7692, 0.2967], ["Al", 0.6321, 0.6397, 0.8311], ["O", 0.4882, 0.5955, 0.6528], ["O", 0.9999, 0.1607, 0.5465], ["O", 0.3807, 0.9541, 0.5378], ["O", 0.393, 0.2922, 0.8202], ["Al", 0.7151, 0.8176, 0.5967], ["Al", 0.7503, 0.4665, 0.2755], ["O", 0.4723, 0.9256, 0.7702], ["O", 0.5652, 0.2438, 0.5379], ["O", 0.0047, 0.4421, 0.2951], ["O", 0.4122, 0.2975, 0.4804], ["O", 0.7269, 0.7418, 0.4747], ["Al", 0.7108, 0.2366, 0.5577], ["Al", 0.3798, 0.1316, 0.8146], ["Al", 0.3806, 0.1175, 0.5268], ["O", 0.8877, 0.6221, 0.2981], ["O", 0.8633, 0.964, 0.8744], ["O", 0.8109, 0.56, 0.7265], ["O", 0.6684, 0.9436, 0.3353], ["O", 0.0159, 0.8423, 0.3721], ["O", 0.0592, 0.8885, 0.6936], ["O", 0.7008, 0.4923, 0.4895], ["Al", 0.3974, 0.062, 0.3938], ["O", 0.8094, 0.7403, 0.8199], ["O", 0.1117, 0.4885, 0.79], ["O", 0.0833, 0.5246, 0.6896], ["O", 0.8252, 0.1986, 0.3686], ["Al", 0.0375, 0.2336, 0.6061], ["O", 0.9858, 0.6367, 0.811], ["Al", 0.8388, 0.228, 0.6888], ["Ga", 0.9577, 0.0583, 0.7823], ["O", 0.4409, 0.2408, 0.3879], ["Al", 0.9638, 0.7503, 0.6068], ["O", 0.7624, 0.9186, 0.5471], ["Al", 0.5217, 0.2326, 0.6275], ["O", 0.768, 0.6048, 0.3881], ["O", 0.5897, 0.989, 0.429], ["O", 0.69, 0.0636, 0.7026], ["Al", 0.03, 0.5973, 0.3081], ["Ga", 0.1444, 0.9155, 0.7513], ["O", 0.5378, 0.1075, 0.3526], ["Al", 0.3304, 0.2766, 0.4192], ["O", 0.3137, 0.0637, 0.755], ["Al", 0.0972, 0.0209, 0.3798], ["O", 0.7408, 0.3232, 0.3046], ["O", 0.3827, 0.6839, 0.7101], ["O", 0.2462, 0.6187, 0.4371], ["O", 0.866, 0.8322, 0.6272], ["Al", 0.8717, 0.2789, 0.3043], ["O", 0.8719, 0.1403, 0.2774], ["O", 0.1996, 0.3356, 0.4898], ["Al", 0.943, 0.8757, 0.8542], ["O", 0.7742, 0.0048, 0.7926], ["O", 0.0369, 0.2157, 0.8228], ["O", 0.8832, 0.1783, 0.6351], ["O", 0.5971, 0.2668, 0.8894], ["O", 0.1097, 0.6283, 0.5541], ["Ga", 0.5645, 0.7213, 0.4686], ["O", 0.5579, 0.5319, 0.8873], ["Al", 0.5344, 0.505, 0.6122], ["Al", 0.8374, 0.0689, 0.5174], ["O", 0.4742, 0.8133, 0.4915], ["Al", 0.8324, 0.6078, 0.7914], ["O", 0.6959, 0.3444, 0.4165], ["Al", 0.1331, 0.4295, 0.7274], ["O", 0.0665, 0.3863, 0.4178], ["Ga", 0.3669, 0.4067, 0.5196], ["O", 0.4631, 0.5701, 0.7933], ["O", 0.1279, 0.4084, 0.6127], ["Al", 0.1692, 0.8298, 0.3617], ["Al", 0.7942, 0.5181, 0.4331], ["Ga", 0.4259, 0.919, 0.8376], ["Al", 0.6544, 0.0621, 0.3728], ["O", 0.5514, 0.1772, 0.7968], ["Al", 0.6483, 0.4112, 0.7025], ["O", 0.587, 0.8543, 0.6272], ["Al", 0.3558, 0.8171, 0.7253], ["Al", 0.5887, 0.0058, 0.6467], ["O", 0.4307, 0.946, 0.6785], ["O", 0.5962, 0.4249, 0.307], ["Ga", 0.4897, 0.0844, 0.7346], ["O", 0.7008, 0.107, 0.5187], ["O", 0.6136, 0.4171, 0.6355], ["O", 0.365, 0.1329, 0.6001], ["O", 0.3189, 0.8737, 0.3977], ["O", 0.768, 0.471, 0.2122], ["Al", 0.8432, 0.0096, 0.3172], ["O", 0.8547, 0.389, 0.5544], ["Al", 0.4269, 0.7072, 0.6441], ["O", 0.8285, 0.2858, 0.8343], ["H", 0.5536, 0.4788, 0.3141], ["H", 0.7271, 0.3866, 0.1947], ["H", 0.1928, 0.8234, 0.267], ["H", 0.5427, 0.6455, 0.2685], ["H", 0.4682, 0.517, 0.8978], ["H", 0.2663, 0.51, 0.9084], ["H", 0.1371, 0.8891, 0.8859], ["H", 0.0159, 0.1787, 0.8566]]}, "definitions": "The barrier for holes is the channel's valence edge less the insulator's, and that for electrons is the insulator's conduction edge less the channel's. By our own rule, the glass's valence edge passes over one filled level for every 20 anions, which in oxides usually puts it 0.2 to 0.7 eV under the highest, and with nitrogen can put it further. Its conduction edge passes over up to as many empty levels that are spread over fewer than ten atoms.", "run_times": ["r²SCAN and HSE06 on the channel in our DFT code, 2 runs (3 to 12 atoms): 10 to 58 s each on 16 vCPUs (AMD EPYC).", "melt, quench and vibrations of the glass with PET-MAD, 6 runs (125 atoms): 2,874 to 4,564 s each on 4 vCPUs (AMD EPYC).", "r²SCAN relaxation of the glass in our DFT code, 6 runs (125 atoms): 117 to 201 s each on 16 vCPUs (AMD EPYC).", "levels of the glass in our DFT code, once with HSE06 and twice with dielectric-dependent PBE0, 6 runs (125 atoms): 174 to 413 s each on 16 vCPUs (AMD EPYC, Intel Xeon).", "melt and quench of the film with PET-MAD, 16 runs (162 atoms): 1,390 to 3,641 s each on 4 vCPUs (AMD EPYC, Intel Xeon).", "relaxation of the sheet on the film with PET-MAD and D3, 16 runs (198 atoms): 428 to 922 s each on 4 vCPUs (AMD EPYC, Intel Xeon).", "r²SCAN+rVV10 relaxation of the stack in our DFT code, 16 runs (198 atoms): 62 to 133 s each on 16 vCPUs (AMD EPYC)."]}